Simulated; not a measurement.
{"formula": "Pt9Cu2In", "space_group": "P4/mmm", "property": "relaxed structure and formation energy", "method": {"name": "r²SCAN", "program": "our DFT code", "known_error": "On alloys and other crystals with few anions or none in our tests, it missed measured formation enthalpies by 0.05 eV per atom and volumes by 1.5% on average. Its competing phases and elements may have used any of our builds. Put on one zero, their energies agreed within 0.13 meV per atom in nine of ten, but about one magnetic run in fifty ended in another state."}, "notes": ["A learned potential took the relaxation's first steps, and DFT finished it. No distortion of lower symmetry was looked for, except any that an order of spins or orbitals brings, so the crystal may be unstable against one.", "The values with spin–orbit coupling rest on a further run, with no atom moved. All the others leave it out. In our tests on six compounds, our DFT code and VASP differed by 0.01 eV per atom on average in the coupling's effect on the formation energy.", "The hull is built from a list of measured and predicted phases of these elements, in the same method. Most of those were relaxed by a learned potential and then loosely by DFT, which in a few left the potential's cell as it was.", "In our tests the cohesive energies of 22 transition metals missed by 0.4 eV per atom on average, and a compound carries its elements' errors in proportion.", "The states at the Fermi level are averaged over about 0.1 eV.", "A label such as Pt1 counts that element's sites, in the structure's order.", "The formation energy is relative to fcc Pt, fcc Cu and tetragonal In.", "Our list of phases has no other structure of this formula, so none was compared."], "structure": {"cell": {"a": 3.926, "c": 11.694}, "sites": [["Pt", "1a", 0, 0, 0], ["Pt", "2e", 0, 0.5, 0.5], ["Pt", "2g", 0, 0, 0.3378], ["Pt", "4i", 0, 0.5, 0.1762], ["Cu", "2h", 0.5, 0.5, 0.3388], ["In", "1c", 0.5, 0.5, 0]], "relaxed_in": "r²SCAN", "before_relaxation": {"source": "a calculated one from the Alexandria database", "space_group": "P4/mmm", "cell": {"a": 3.96, "c": 11.834}, "sites": [["Pt", "1a", 0, 0, 0], ["Pt", "2e", 0, 0.5, 0.5], ["Pt", "2g", 0, 0, 0.3379], ["Pt", "4i", 0, 0.5, 0.1765], ["Cu", "2h", 0.5, 0.5, 0.3392], ["In", "1c", 0.5, 0.5, 0]]}}, "values": {"formation_energy_eV_per_atom": -0.221, "energy_above_hull_meV_per_atom": 18, "cohesive_energy_eV_per_atom": 5.33, "band_gap_eV": 0.0, "states_at_fermi_level_per_eV_per_atom": 0.82, "unenhanced_sommerfeld_coefficient_mJ_per_K2_per_mol_of_atoms": 1.92, "density_g_per_cm3": 18.41, "volume_Å3_per_atom": 15.02, "magnetic_order": "none", "formation_energy_with_spin_orbit_eV_per_atom": -0.198, "band_gap_with_spin_orbit_eV": 0.0, "states_at_fermi_level_with_spin_orbit_per_eV_per_atom": 0.83, "dimensions_of_bonding": 3, "is_polar": false, "nearest_neighbours_Å": {"Pt–Cu": 2.72, "Pt–Pt": 2.73, "Pt–In": 2.78}, "neighbours": {"Pt1": "4 In at 2.78 Å and 8 Pt at 2.85 Å [cuboctahedron]", "Pt2": "4 Cu at 2.72 Å and 8 Pt (4 at 2.73 and 4 at 2.78 Å) [cuboctahedron]", "Pt3": "8 Pt at 2.73 Å and 4 Cu at 2.78 Å [cuboctahedron]", "Pt4": "8 Pt (2 at 2.73, 4 at 2.78 and 2 at 2.85 Å), 2 Cu at 2.73 Å and 2 In at 2.85 Å [cuboctahedron]", "Cu": "12 Pt (4 at 2.72, 4 at 2.73 and 4 at 2.78 Å) [cuboctahedron]", "In": "12 Pt (4 at 2.78 and 8 at 2.85 Å) [cuboctahedron]"}, "shortest_distances_of_other_pairs_Å": {"Cu–Cu": 3.77, "In–In": 3.93, "Cu–In": 3.96}, "lowest_mixture_of_other_formulas": [{"formula": "Pt3Cu", "space_group": "Cmmm", "share_of_atoms": 0.667, "formation_energy_eV_per_atom": -0.141, "structure_is_from": "Alexandria"}, {"formula": "Pt3In", "space_group": "Pm-3m", "share_of_atoms": 0.333, "formation_energy_eV_per_atom": -0.433, "structure_is_from": "the Materials Project"}], "energy_above_that_mixture_meV_per_atom": 18}, "notes_on_the_results": {"notes": ["The relaxed crystal is itself among the listed phases, one from Alexandria.", "No lower state came from starting with parallel or opposed spins."]}, "run_times": {"relaxation_and_ground_state": ["The learned potential PET-MAD, first guess at the structure, which DFT may not use (12 atoms): 11 s on 4 vCPUs (AMD EPYC).", "Our DFT code, r²SCAN single point, 11 runs (12 atoms): from 7 s (243 k-points, light settings) to 35 s (486 k-points) on 4 vCPUs, summing to 4.8 min.", "Our DFT code, r²SCAN single point, 2 runs (12 atoms, 243 k-points, spin-polarised, light settings): 23 to 24 s each on 16 vCPUs (Intel Xeon).", "Our DFT code, r²SCAN relaxation (12 atoms, 196 k-points, 5 steps): 11 s on 16 vCPUs (Intel Xeon).", "Our DFT code, r²SCAN single point with band energies (12 atoms, 256 k-points, bands at 126 k-points): 18 s on 16 vCPUs (Intel Xeon).", "Our DFT code, r²SCAN single point with density of states (12 atoms, 128 k-points, 1,024-point k-mesh for the density of states): 13 s on 16 vCPUs (Intel Xeon).", "Our DFT code, r²SCAN+SOC single point with density of states (12 atoms, 128 k-points, 1,024-point k-mesh for the density of states): 43 s on 16 vCPUs (Intel Xeon).", "Together these used 55 vCPU-minutes."]}}